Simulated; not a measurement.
{"formula": "KEuCu2Te4", "space_group": "P4mm", "property": "relaxed structure and formation energy", "method": {"name": "r²SCAN+rVV10", "program": "dft", "known_error": "On compounds with a large volume per atom in our tests, it missed measured formation enthalpies by 0.06 eV per atom and volumes by 1.7% on average. Its competing phases and elements may have used one too. Put on one zero, their energies agreed within 0.13 meV per atom in nine of ten, but about one magnetic run in fifty ended in another state."}, "notes": ["A learned potential took the relaxation's first steps, and DFT finished it. No distortion of lower symmetry was looked for, except any that an order of spins or orbitals brings, so the crystal may be unstable against one.", "The values with spin–orbit coupling rest on a further run, with no atom moved and the spins started along c. All the others leave it out.", "The hull is built from a list of measured and predicted phases of these elements, in the same method. Most of those were relaxed by a learned potential and then loosely by DFT, which in a few left the potential's cell as it was.", "In our tests the cohesive energies of 22 transition metals missed by 0.4 eV per atom on average, and a compound carries its elements' errors in proportion.", "The states at the Fermi level are averaged over about 0.1 eV.", "A label such as Te1 counts that element's sites, in the structure's order.", "Our list of phases has no other structure of this formula, so none was compared.", "r²SCAN puts Eu's filled 4f levels too high, which narrows the gap of a compound of divalent Eu or closes it, and its volume can be 5% too small."], "caution": "Some of these results are doubtful; see the notes after them.", "values": {"formation_energy_eV_per_atom": -0.793, "energy_above_hull_meV_per_atom": 23, "cohesive_energy_eV_per_atom": 3.49, "band_gap_eV": 0.0, "states_at_fermi_level_per_eV_per_atom": 0.48, "unenhanced_sommerfeld_coefficient_mJ_per_K2_per_mol_of_atoms": 1.14, "density_g_per_cm3": 6.41, "volume_Å3_per_atom": 26.82, "magnetic_order": "ferromagnetic", "kind_of_order_is_decided_in_this_method": false, "net_moment_μB_per_formula_unit": 6.83, "formation_energy_with_spin_orbit_eV_per_atom": -0.789, "band_gap_with_spin_orbit_eV": 0.0, "states_at_fermi_level_with_spin_orbit_per_eV_per_atom": 0.46, "dimensions_of_bonding": 3, "is_polar": true, "nearest_neighbours_Å": {"Cu–Te": 2.62, "Te–Te": 3.11, "Eu–Te": 3.28, "K–Te": 3.48}, "neighbours": {"K": "8 Te (4 at 3.48 and 4 at 3.64 Å)", "Eu": "8 Te (4 at 3.28 and 4 at 3.36 Å) and 4 Cu at 3.45 Å [1 more Te at 4.09 Å]", "Cu": "4 Te (2 at 2.62 and 2 at 2.72 Å), 4 Cu at 3.11 Å and 2 Eu at 3.45 Å [CuTe₄ tetrahedron, angles 108 to 114°]", "Te1": "4 Cu at 2.72 Å and 4 Eu at 3.28 Å", "Te2": "4 Cu at 2.62 Å and 4 K at 3.48 Å", "Te3": "4 Te at 3.11 Å, 2 Eu at 3.36 Å and 2 K at 3.64 Å"}, "shortest_distances_of_other_pairs_Å": {"K–Cu": 3.72}, "lowest_mixture_of_other_formulas": [{"formula": "KCu2Te2", "space_group": "I4/mmm", "share_of_atoms": 0.5, "formation_energy_eV_per_atom": -0.491, "structure_is_by_analogy": true}, {"formula": "Eu2CuTe4", "space_group": "P-4m2", "share_of_atoms": 0.35, "formation_energy_eV_per_atom": -1.184, "structure_is_from": "the Materials Project"}, {"formula": "KEuTe4", "space_group": "P4/nbm", "share_of_atoms": 0.15, "formation_energy_eV_per_atom": -1.041, "structure_is_by_analogy": true}], "energy_above_that_mixture_meV_per_atom": 23}, "structure": {"cell": {"a": 4.396, "c": 11.1}, "sites": [["K", "1a", 0, 0, 0], ["Eu", "1b", 0.5, 0.5, 0.4905], ["Cu", "2c", 0.5, 0, 0.7301], ["Te", "1a", 0, 0, 0.5857], ["Te", "1b", 0.5, 0.5, 0.859], ["Te", "2c", 0.5, 0, 0.261]], "relaxed_in": "r²SCAN+rVV10", "before_relaxation": {"source": "a calculated one from the Materials Project", "space_group": "P4mm", "cell": {"a": 4.439, "c": 11.37}, "sites": [["K", "1a", 0, 0, 0], ["Eu", "1b", 0.5, 0.5, 0.4889], ["Cu", "2c", 0.5, 0, 0.7312], ["Te", "1a", 0, 0, 0.5855], ["Te", "1b", 0.5, 0.5, 0.8587], ["Te", "2c", 0.5, 0, 0.2631]]}}, "notes_on_the_results": {"notes": ["Through its 8 Te, Eu shares faces with 4 Eu, edges with 4 Cu, and corners with 4 Eu and 8 Cu. Through its 4 Te, Cu shares edges with 2 Eu and 4 Cu, and corners with 4 Eu and 4 Cu (Cu–Te–Cu 108 to 114°). That count leaves out K.", "The formation energy is relative to bcc K, distorted bcc Eu (antiferromagnetic in r²SCAN+rVV10), fcc Cu and trigonal Te.", "The relaxed crystal is itself among the listed phases, one from the Materials Project, and the Materials Project or the COD lists a sample in its space group.", "The magnetic order is undecided, since the lowest states are too close to rank with confidence.", "r²SCAN+rVV10 can choose the wrong magnetic order in a metal."]}, "run_times": {"relaxation_and_ground_state": ["r²SCAN+rVV10 single point, 7 runs (8 atoms, spin-polarised): from 19 s (50 k-points) to 36 s (256 k-points, light settings) on 4 vCPUs (AMD EPYC), summing to 3.1 min.", "r²SCAN+rVV10 single point, 12 runs (spin-polarised): from 14 s (8 atoms, 324 k-points, light settings) to 66 s (32 atoms, 81 k-points, light settings) on 16 vCPUs (AMD EPYC), summing to 5.6 min.", "r²SCAN+rVV10 relaxation, 4 runs (spin-polarised, 5 steps): from 23 s (8 atoms, 196 k-points) to 1.8 min (16 atoms, 256 k-points) on 16 vCPUs (AMD EPYC), summing to 3.3 min.", "r²SCAN+rVV10 single point with band energies (8 atoms, 512 k-points, bands at 121 k-points, spin-polarised): 42 s on 16 vCPUs (AMD EPYC).", "r²SCAN+rVV10 single point with density of states (8 atoms, 147 k-points, 1,176-point k-mesh for the density of states, spin-polarised): 31 s on 16 vCPUs (AMD EPYC).", "r²SCAN+rVV10+SOC single point with density of states (8 atoms, 147 k-points, 1,176-point k-mesh for the density of states): 3.3 min on 16 vCPUs (AMD EPYC).", "Together these used 3.8 vCPU-hours."]}}